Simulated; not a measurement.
{"formula": "Sr3CoTaO7", "space_group": "Fmm2", "property": "refractive index and optical absorption", "method": {"name": "r²SCAN+U by independent particles, moved to HSE06's gap, without excitons, local fields, phonons or spin–orbit coupling", "program": "dft", "known_error": "We have no test on magnets, and in our tests on 54 other crystals with direct gaps over 1.2 eV, it missed the refractive index measured below the gap by 3% on average."}, "notes": ["In a magnet one shift for all transitions is crude, and those within an ion's own shell, which colour many such crystals, are missing.", "The onsets share the error of HSE06's gap. In our tests on 44 magnetic insulators of 3d metals, HSE06 missed the measured gap, mostly an edge of absorption, by 0.7 eV on average, and was usually too wide.", "The remaining notes are on the crystal's structure and ground state.", "In our tests on oxides, the gap in r²SCAN with a U missed measured ones by 0.5 eV on average, and was about as often too wide as too narrow.", "r²SCAN+U can choose the wrong magnetic order, or give one to a crystal that really has none.", "With a U, an order of the d orbitals can distort a crystal far more than it really does."], "caution": "The crystal's structure or ground state is in some doubt; see the notes after the results.", "values": {"refractive_index_at_long_wavelengths": 2.07, "electronic_permittivity": 4.28, "refractive_index_at_589_nm": 2.16, "refractive_index_at_589_nm_by_polarisation": {"along a": 2.24, "along b": 2.15, "along c": 2.09}, "birefringence_at_long_wavelengths": 0.066, "birefringence_at_589_nm": 0.141, "abbe_number": null, "onset_of_direct_absorption_at_1_per_μm_eV": 2.54, "onset_above_band_gap_eV": 0.59, "onset_of_direct_absorption_at_10_per_μm_eV": 3.78, "direct_absorption_at_589_nm_per_μm": 0, "efficiency_of_an_ideal_solar_cell_0.5_μm_thick_by_direct_absorption_percent": 7.6}, "structure": {"cell": {"a": 5.523, "b": 5.582, "c": 21.136}, "sites": [["Sr", "4a", 0, 0, 0], ["Sr", "4a", 0, 0, 0.1634], ["Sr", "4a", 0, 0, 0.3737], ["Co", "4a", 0, 0, 0.5776], ["Ta", "4a", 0, 0, 0.7785], ["O", "4a", 0, 0, 0.4838], ["O", "4a", 0, 0, 0.6886], ["O", "4a", 0, 0, 0.8755], ["O", "8b", 0.25, 0.25, 0.0853], ["O", "8b", 0.25, 0.25, 0.2831]], "relaxed_in": "r²SCAN+U (U = 2.3 eV on Co)", "starting_structure": "a calculated one from the Materials Project"}, "ground_state": {"method": "r²SCAN+U", "program": "dft", "energy_above_hull_meV_per_atom": 40, "magnetic_order": "antiferromagnetic", "kind_of_order_is_decided_in_this_method": false}, "notes_on_the_results": {"notes": ["Every transition is moved up by 1.25 eV, which makes the least direct gap 2.54 eV, as in HSE06. The band gap in HSE06 is 1.95 eV, and without phonons nothing is absorbed between the two.", "The transition across r²SCAN+U's least direct gap is weak: its Kane energy 2|p|²/m is 0.29 eV, as a mean over polarisations (0.87 along a, 0.00 along b and 0.00 along c). Several states lie at each end, and the Kane energy is summed over those at one end. The first transition at that point whose mean Kane energy is 1 eV or more lies 1.25 eV higher.", "Some polarisation reaches 1 per μm at 2.54 eV, and at 3.44 eV all of them do, a spread of 0.90 eV. By axis, it is first reached at 2.54 eV along a, 3.18 eV along b and 3.44 eV along c. In between, the strongest absorption falls back to 0.98 per μm, at 3.18 eV.", "Up to 10 eV, the mean ε₂, smoothed by 0.1 eV, has peaks of 0.40 at 2.7 eV, 3.3 at 4.1 eV, 4.3 at 7.1 eV and 3.8 at 8.3 eV.", "The mean index rises by 0.1680 from 656 to 486 nm, for an Abbe number of 6.9, which doesn't count, since the crystal absorbs at or near those wavelengths.", "Sunlight (AM1.5G) offers 15.8 mA/cm² above the band gap of 1.95 eV, of which a film 500 nm thick on a mirror, with no reflection at its front, absorbs 5.1 by direct transitions. With only the radiative loss of a perfect absorber with that gap, a film's efficiency would be 7.6%. With so indirect a gap a real film also absorbs with a phonon's help, as silicon does, and could be far more efficient.", "The remaining notes are on the crystal's structure and ground state.", "The crystal's structure is within 0.1 Å of space group I4mm.", "The crystal's relaxation began in space group P4mm with 24 atoms in the primitive cell, and didn't keep that symmetry.", "Another structure of this formula, one from the Materials Project in space group Aea2, lies 14 meV per atom below the crystal."]}, "run_times": {"this_property": ["HSE06 single point with band energies (48 atoms, 9 k-points, bands at 4 k-points, spin-polarised): 4.8 min on 32 vCPUs (Intel Xeon).", "r²SCAN+U single point with independent-particle optics, 2 runs (48 atoms, 77 k-points, spin-polarised): 11 min (1 k-point for the optics, 161 empty bands) and 2.6 h (240 empty bands, k·p interpolation between the k-points) on 16 vCPUs (Intel Xeon).", "Together these used 48 vCPU-hours."]}}